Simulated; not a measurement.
{"material": "amorphous Al₀.₉Pr₀.₁O₁.₅ on GaN", "family": "amorphous insulators on GaN and silicon carbide", "design": {"channel": "GaN", "host": "Al", "guest": "Pr", "share": 0.1, "nitrogen": 0}, "what": "one periodic stack of amorphous Al₀.₉Pr₀.₁O₁.₅ and GaN(0001), with two interfaces", "formula": "Al45Ga120Pr5H18N120O84", "method": "Quenched from the melt with the learned potential PET-MAD, and partly relaxed in r²SCAN (our DFT code) with the channel's inner planes held. The barriers use this stack's line-up, HSE06 edges for the channel, and dielectric-dependent PBE0 edges for the vibrating glass. The channel is two mirrored halves, whose backs are capped with hydrogen and face each other across a gap.", "check_against_measurements": {"summary": "Barriers for holes were compared with 18 photoemission values from three groups, mostly of simple oxides on GaN. A change of insulator within one group's values was 0.63 eV off, against 1.03 eV for predicting no change, but among the metal oxides alone it was hardly better than predicting no change. Barriers for electrons failed the same check (1.6 eV off, no better than no change), and oxynitrides, the interface's own dipole and the other properties are unchecked.", "properties": {"barrier for holes": {"bar": "missed, with an error in a change of 0.63 eV, where 0.5 was allowed and predicting no change gives 1.03", "least_change_taken_as_resolved": "0.65 eV"}}, "failed": {"barrier for electrons": "an error in a change of 1.63 eV, against a bar of 0.50 and 1.60 for predicting no change"}}, "known_limit": "Against 12 measured cases on GaN and SiC, ten of this method's conduction edges were within about 0.8 eV, as often high as low. MgO's was about 3 eV too low, and that of an oxide of Al and Ti 1.5 eV too high. So a change in the barrier for electrons between insulators was no better than predicting none. Where our DFT code holds a lanthanide's 4f shell in the core, it uses pslibrary's PAW files with an added f projector. That projector was set by agreement with VASP, so a repeat in VASP isn't wholly independent.", "caveats": ["The learned potential treated Pr as La. DFT has Pr with its 4f shell in the core, so the edges leave out any 4f levels.", "By our own rule, a cell is partly crystallised if its cations' strongest Bragg peak is over half a perfect crystal's. Glassy ones have 0.15 to 0.4 of it, and some lie between.", "The hybrid's gaps of these glasses can miss those of real films by about 2 eV either way. Silica's is 9.9 eV against a measured 8.9 (Afanas'ev and Stesmans, 2000), and MgO's barriers on GaN are 2.3 eV for holes and 0.1 for electrons, against a measured 1.2 and 2.8 (Supardan and colleagues, 2019)."], "against_photoemission": "This very pair wasn't compared. In the check's Al₂O₃ on GaN, the insulator's conduction edge over the channel's valence edge is 0.13 eV above the median of 3 series of measurements (whose values span 0.8 eV), and the barrier for holes is within 0.1 eV of the median of 2 series of measurements (whose values span 0.8 eV). This design may miss by another amount.", "quench_ps": 13.8, "partly_crystallised": false, "strongest_bragg_peak_of_the_cations": 0.215, "barriers_ev": {"electrons": 2.522, "holes": 1.312}, "r2scan_gap_at_one_k_point_ev": 1.863, "largest_force_left_ev_angstrom": 0.147, "structure_from_learned_potential": {"lattice_angstrom": [[9.567, 5.524, 0.0], [-9.567, 5.524, 0.0], [0.0, 0.0, 45.251]], "sites_fractional": [["Ga", 0.9943, 0.4906, 0.6187], ["Ga", 0.1689, 0.835, 0.6227], ["Ga", 0.9899, 0.9913, 0.6218], ["Ga", 0.1613, 0.3274, 0.6206], ["Ga", 0.3269, 0.6594, 0.6199], ["Ga", 0.3253, 0.1653, 0.6201], ["Ga", 0.5002, 0.497, 0.6184], ["Ga", 0.6618, 0.8242, 0.62], ["Ga", 0.4985, 0.994, 0.6171], ["Ga", 0.6637, 0.3303, 0.6163], ["Ga", 0.8352, 0.6578, 0.6207], ["Ga", 0.8296, 0.1589, 0.6184], ["N", 0.1616, 0.6642, 0.6072], ["N", 0.3325, 0.0007, 0.6064], ["N", 0.1569, 0.1589, 0.6066], ["N", 0.3298, 0.4934, 0.6063], ["N", 0.4959, 0.8248, 0.6053], ["N", 0.4942, 0.3279, 0.6049], ["N", 0.6694, 0.6628, 0.6061], ["N", 0.8259, 0.9904, 0.6055], ["N", 0.6646, 0.1625, 0.6051], ["N", 0.8313, 0.4942, 0.6039], ["N", 0.0003, 0.83, 0.6075], ["N", 0.9972, 0.3253, 0.6049], ["Ga", 0.166, 0.667, 0.5632], ["Ga", 0.3325, 0.0002, 0.5628], ["Ga", 0.1649, 0.1655, 0.5631], ["Ga", 0.3325, 0.4988, 0.5628], ["Ga", 0.4999, 0.8317, 0.5623], ["Ga", 0.4988, 0.3326, 0.562], ["Ga", 0.6679, 0.6668, 0.5627], ["Ga", 0.833, 0.9984, 0.5626], ["Ga", 0.6669, 0.1662, 0.5618], ["Ga", 0.8335, 0.5001, 0.5617], ["Ga", 0.0005, 0.8329, 0.5637], ["Ga", 1.0, 0.3323, 0.5622], ["N", 0.0, 0.5, 0.5485], ["N", 0.1667, 0.8333, 0.5485], ["N", 0.0, 0.0, 0.5485], ["N", 0.1667, 0.3333, 0.5485], ["N", 0.3333, 0.6667, 0.5485], ["N", 0.3333, 0.1667, 0.5485], ["N", 0.5, 0.5, 0.5485], ["N", 0.6667, 0.8333, 0.5485], ["N", 0.5, 0.0, 0.5485], ["N", 0.6667, 0.3333, 0.5485], ["N", 0.8333, 0.6667, 0.5485], ["N", 0.8333, 0.1667, 0.5485], ["Ga", 0.0, 0.5, 0.5052], ["Ga", 0.1667, 0.8333, 0.5052], ["Ga", 0.0, 0.0, 0.5052], ["Ga", 0.1667, 0.3333, 0.5052], ["Ga", 0.3333, 0.6667, 0.5052], ["Ga", 0.3333, 0.1667, 0.5052], ["Ga", 0.5, 0.5, 0.5052], ["Ga", 0.6667, 0.8333, 0.5052], ["Ga", 0.5, 0.0, 0.5052], ["Ga", 0.6667, 0.3333, 0.5052], ["Ga", 0.8333, 0.6667, 0.5052], ["Ga", 0.8333, 0.1667, 0.5052], ["N", 0.1667, 0.6667, 0.4911], ["N", 0.3333, 1.0, 0.4911], ["N", 0.1667, 0.1667, 0.4911], ["N", 0.3333, 0.5, 0.4911], ["N", 0.5, 0.8333, 0.4911], ["N", 0.5, 0.3333, 0.4911], ["N", 0.6667, 0.6667, 0.4911], ["N", 0.8333, 1.0, 0.4911], ["N", 0.6667, 0.1667, 0.4911], ["N", 0.8333, 0.5, 0.4911], ["N", 0.0, 0.8333, 0.4911], ["N", 1.0, 0.3333, 0.4911], ["Ga", 0.1667, 0.6667, 0.4479], ["Ga", 0.3333, 1.0, 0.4479], ["Ga", 0.1667, 0.1667, 0.4479], ["Ga", 0.3333, 0.5, 0.4479], ["Ga", 0.5, 0.8333, 0.4479], ["Ga", 0.5, 0.3333, 0.4479], ["Ga", 0.6667, 0.6667, 0.4479], ["Ga", 0.8333, 1.0, 0.4479], ["Ga", 0.6667, 0.1667, 0.4479], ["Ga", 0.8333, 0.5, 0.4479], ["Ga", 0.0, 0.8333, 0.4479], ["Ga", 1.0, 0.3333, 0.4479], ["N", 0.0, 0.5, 0.4337], ["N", 0.1667, 0.8333, 0.4337], ["N", 0.0, 0.0, 0.4337], ["N", 0.1667, 0.3333, 0.4337], ["N", 0.3333, 0.6667, 0.4337], ["N", 0.3333, 0.1667, 0.4337], ["N", 0.5, 0.5, 0.4337], ["N", 0.6667, 0.8333, 0.4337], ["N", 0.5, 0.0, 0.4337], ["N", 0.6667, 0.3333, 0.4337], ["N", 0.8333, 0.6667, 0.4337], ["N", 0.8333, 0.1667, 0.4337], ["Ga", 0.0, 0.5, 0.3905], ["Ga", 0.1667, 0.8333, 0.3905], ["Ga", 0.0, 0.0, 0.3905], ["Ga", 0.1667, 0.3333, 0.3905], ["Ga", 0.3333, 0.6667, 0.3905], ["Ga", 0.3333, 0.1667, 0.3905], ["Ga", 0.5, 0.5, 0.3905], ["Ga", 0.6667, 0.8333, 0.3905], ["Ga", 0.5, 0.0, 0.3905], ["Ga", 0.6667, 0.3333, 0.3905], ["Ga", 0.8333, 0.6667, 0.3905], ["Ga", 0.8333, 0.1667, 0.3905], ["N", 0.1667, 0.6667, 0.3763], ["N", 0.3333, 1.0, 0.3763], ["N", 0.1667, 0.1667, 0.3763], ["N", 0.3333, 0.5, 0.3763], ["N", 0.5, 0.8333, 0.3763], ["N", 0.5, 0.3333, 0.3763], ["N", 0.6667, 0.6667, 0.3763], ["N", 0.8333, 1.0, 0.3763], ["N", 0.6667, 0.1667, 0.3763], ["N", 0.8333, 0.5, 0.3763], ["N", 0.0, 0.8333, 0.3763], ["N", 1.0, 0.3333, 0.3763], ["H", 0.3333, 1.0, 0.3538], ["H", 0.1667, 0.1667, 0.3538], ["H", 0.3333, 0.5, 0.3538], ["H", 0.5, 0.8333, 0.3538], ["H", 0.6667, 0.6667, 0.3538], ["H", 0.6667, 0.1667, 0.3538], ["H", 0.8333, 0.5, 0.3538], ["H", 0.0, 0.8333, 0.3538], ["H", 1.0, 0.3333, 0.3538], ["Ga", 0.0099, 0.5118, 0.9999], ["Ga", 0.1763, 0.8463, 0.0008], ["Ga", 0.0089, 0.0068, 0.0005], ["Ga", 0.1724, 0.3345, 0.9984], ["Ga", 0.3379, 0.6743, 0.003], ["Ga", 0.3438, 0.1746, 1.0], ["Ga", 0.5071, 0.5066, 0.0023], ["Ga", 0.675, 0.8384, 0.0008], ["Ga", 0.5053, 0.0046, 0.9991], ["Ga", 0.6803, 0.3358, 0.9973], ["Ga", 0.8376, 0.6689, 0.0005], ["Ga", 0.837, 0.1673, 0.0], ["N", 0.1725, 0.6764, 0.0152], ["N", 0.3417, 0.0069, 0.0153], ["N", 0.1753, 0.1735, 0.0146], ["N", 0.3367, 0.5035, 0.0146], ["N", 0.508, 0.8379, 0.0141], ["N", 0.5151, 0.3422, 0.0129], ["N", 0.6746, 0.6724, 0.0151], ["N", 0.8393, 0.0047, 0.015], ["N", 0.6732, 0.1712, 0.0139], ["N", 0.8396, 0.5036, 0.0138], ["N", 0.004, 0.8357, 0.0135], ["N", 0.0055, 0.3394, 0.0119], ["Ga", 0.1669, 0.668, 0.058], ["Ga", 0.3346, 0.0007, 0.0576], ["Ga", 0.1681, 0.1679, 0.0572], ["Ga", 0.3331, 0.4997, 0.0576], ["Ga", 0.502, 0.8349, 0.0574], ["Ga", 0.5023, 0.3337, 0.0568], ["Ga", 0.6679, 0.6676, 0.0579], ["Ga", 0.8344, 0.0009, 0.0576], ["Ga", 0.6674, 0.1676, 0.0569], ["Ga", 0.8334, 0.4997, 0.057], ["Ga", 0.0004, 0.8335, 0.0572], ["Ga", 0.0011, 0.3342, 0.0564], ["N", 0.0, 0.5, 0.0715], ["N", 0.1667, 0.8333, 0.0715], ["N", 0.0, 0.0, 0.0715], ["N", 0.1667, 0.3333, 0.0715], ["N", 0.3333, 0.6667, 0.0715], ["N", 0.3333, 0.1667, 0.0715], ["N", 0.5, 0.5, 0.0715], ["N", 0.6667, 0.8333, 0.0715], ["N", 0.5, 0.0, 0.0715], ["N", 0.6667, 0.3333, 0.0715], ["N", 0.8333, 0.6667, 0.0715], ["N", 0.8333, 0.1667, 0.0715], ["Ga", 0.0, 0.5, 0.1148], ["Ga", 0.1667, 0.8333, 0.1148], ["Ga", 0.0, 0.0, 0.1148], ["Ga", 0.1667, 0.3333, 0.1148], ["Ga", 0.3333, 0.6667, 0.1148], ["Ga", 0.3333, 0.1667, 0.1148], ["Ga", 0.5, 0.5, 0.1148], ["Ga", 0.6667, 0.8333, 0.1148], ["Ga", 0.5, 0.0, 0.1148], ["Ga", 0.6667, 0.3333, 0.1148], ["Ga", 0.8333, 0.6667, 0.1148], ["Ga", 0.8333, 0.1667, 0.1148], ["N", 0.1667, 0.6667, 0.1289], ["N", 0.3333, 1.0, 0.1289], ["N", 0.1667, 0.1667, 0.1289], ["N", 0.3333, 0.5, 0.1289], ["N", 0.5, 0.8333, 0.1289], ["N", 0.5, 0.3333, 0.1289], ["N", 0.6667, 0.6667, 0.1289], ["N", 0.8333, 1.0, 0.1289], ["N", 0.6667, 0.1667, 0.1289], ["N", 0.8333, 0.5, 0.1289], ["N", 0.0, 0.8333, 0.1289], ["N", 1.0, 0.3333, 0.1289], ["Ga", 0.1667, 0.6667, 0.1722], ["Ga", 0.3333, 1.0, 0.1722], ["Ga", 0.1667, 0.1667, 0.1722], ["Ga", 0.3333, 0.5, 0.1722], ["Ga", 0.5, 0.8333, 0.1722], ["Ga", 0.5, 0.3333, 0.1722], ["Ga", 0.6667, 0.6667, 0.1722], ["Ga", 0.8333, 1.0, 0.1722], ["Ga", 0.6667, 0.1667, 0.1722], ["Ga", 0.8333, 0.5, 0.1722], ["Ga", 0.0, 0.8333, 0.1722], ["Ga", 1.0, 0.3333, 0.1722], ["N", 0.0, 0.5, 0.1863], ["N", 0.1667, 0.8333, 0.1863], ["N", 0.0, 0.0, 0.1863], ["N", 0.1667, 0.3333, 0.1863], ["N", 0.3333, 0.6667, 0.1863], ["N", 0.3333, 0.1667, 0.1863], ["N", 0.5, 0.5, 0.1863], ["N", 0.6667, 0.8333, 0.1863], ["N", 0.5, 0.0, 0.1863], ["N", 0.6667, 0.3333, 0.1863], ["N", 0.8333, 0.6667, 0.1863], ["N", 0.8333, 0.1667, 0.1863], ["Ga", 0.0, 0.5, 0.2296], ["Ga", 0.1667, 0.8333, 0.2296], ["Ga", 0.0, 0.0, 0.2296], ["Ga", 0.1667, 0.3333, 0.2296], ["Ga", 0.3333, 0.6667, 0.2296], ["Ga", 0.3333, 0.1667, 0.2296], ["Ga", 0.5, 0.5, 0.2296], ["Ga", 0.6667, 0.8333, 0.2296], ["Ga", 0.5, 0.0, 0.2296], ["Ga", 0.6667, 0.3333, 0.2296], ["Ga", 0.8333, 0.6667, 0.2296], ["Ga", 0.8333, 0.1667, 0.2296], ["N", 0.1667, 0.6667, 0.2437], ["N", 0.3333, 1.0, 0.2437], ["N", 0.1667, 0.1667, 0.2437], ["N", 0.3333, 0.5, 0.2437], ["N", 0.5, 0.8333, 0.2437], ["N", 0.5, 0.3333, 0.2437], ["N", 0.6667, 0.6667, 0.2437], ["N", 0.8333, 1.0, 0.2437], ["N", 0.6667, 0.1667, 0.2437], ["N", 0.8333, 0.5, 0.2437], ["N", 0.0, 0.8333, 0.2437], ["N", 1.0, 0.3333, 0.2437], ["H", 0.3333, 1.0, 0.2663], ["H", 0.1667, 0.1667, 0.2663], ["H", 0.3333, 0.5, 0.2663], ["H", 0.5, 0.8333, 0.2663], ["H", 0.6667, 0.6667, 0.2663], ["H", 0.6667, 0.1667, 0.2663], ["H", 0.8333, 0.5, 0.2663], ["H", 0.0, 0.8333, 0.2663], ["H", 1.0, 0.3333, 0.2663], ["O", 0.4518, 0.6361, 0.7014], ["Al", 0.5232, 0.9888, 0.9232], ["Al", 0.833, 0.3892, 0.8214], ["O", 0.3299, 0.656, 0.6603], ["O", 0.8949, 0.0149, 0.908], ["O", 0.5172, 0.1267, 0.8537], ["O", 0.3919, 0.229, 0.7494], ["O", 0.7177, 0.8377, 0.96], ["O", 0.5494, 0.3868, 0.71], ["O", 0.6513, 0.6644, 0.9065], ["O", 0.8545, 0.9168, 0.7176], ["O", 0.5228, 0.8407, 0.9125], ["O", 0.2376, 0.9683, 0.7648], ["O", 0.1185, 0.7158, 0.7302], ["O", 0.7985, 0.629, 0.9583], ["O", 0.5816, 0.8028, 0.7511], ["Al", 0.113, 0.6178, 0.8207], ["O", 0.98, 0.8287, 0.8212], ["O", 0.6701, 0.147, 0.9083], ["Al", 0.8192, 0.453, 0.6765], ["Al", 0.0197, 0.9697, 0.898], ["O", 0.5242, 0.4932, 0.6593], ["O", 0.4972, 0.3636, 0.8131], ["Al", 0.169, 0.1988, 0.6883], ["O", 0.3589, 0.5287, 0.9117], ["Al", 0.1293, 0.7787, 0.8808], ["Al", 0.6589, 0.1234, 0.6824], ["O", 0.3242, 0.209, 0.6605], ["O", 0.0076, 0.4389, 0.8148], ["O", 0.7226, 0.2464, 0.7992], ["O", 0.2915, 0.3626, 0.707], ["Al", 0.4827, 0.7996, 0.6812], ["O", 0.6894, 0.3577, 0.7497], ["Al", 0.2142, 0.0921, 0.747], ["O", 0.8348, 0.9184, 0.7718], ["O", 0.2511, 0.1262, 0.8174], ["Al", 0.3701, 0.0934, 0.8768], ["Al", 0.2095, 0.8013, 0.7621], ["O", 0.0353, 0.0451, 0.8616], ["O", 0.6404, 0.7974, 0.6625], ["Al", 0.4822, 0.4906, 0.7919], ["O", 0.9593, 0.4074, 0.7558], ["O", 0.2048, 0.867, 0.9592], ["O", 0.7153, 0.6637, 0.712], ["Al", 0.2799, 0.0353, 0.9392], ["O", 0.1805, 0.0701, 0.9137], ["Al", 0.5991, 0.797, 0.8367], ["O", 0.9494, 0.4321, 0.6571], ["Al", 0.2935, 0.5487, 0.8483], ["O", 0.3276, 0.431, 0.7692], ["Pr", 0.0997, 0.3167, 0.7912], ["O", 0.3111, 0.6627, 0.9617], ["Al", 0.1155, 0.981, 0.8357], ["O", 0.3621, 0.1796, 0.961], ["O", 0.3936, 0.8579, 0.7068], ["O", 0.0472, 0.6338, 0.856], ["O", 0.1068, 0.4716, 0.7039], ["Al", 0.9716, 0.3134, 0.684], ["O", 0.7597, 0.8243, 0.8486], ["Al", 0.4115, 0.3997, 0.7378], ["O", 0.1436, 0.329, 0.6623], ["O", 0.3553, 0.2454, 0.873], ["Al", 0.9792, 0.4566, 0.8828], ["O", 0.9859, 0.8015, 0.8914], ["Al", 0.6812, 0.1592, 0.8688], ["Al", 0.8047, 0.2463, 0.9336], ["O", 0.5218, 0.0118, 0.9604], ["O", 0.8314, 0.1382, 0.9586], ["O", 0.5109, 0.5595, 0.9625], ["Al", 0.9267, 0.0631, 0.7429], ["Pr", 0.4714, 0.1313, 0.7999], ["O", 0.5683, 0.0961, 0.7489], ["Al", 0.7221, 0.5271, 0.7367], ["O", 0.8167, 0.337, 0.8592], ["O", 0.224, 0.9383, 0.8595], ["O", 0.1716, 0.0578, 0.7087], ["O", 0.0881, 0.7013, 0.7901], ["Al", 0.738, 0.7789, 0.7462], ["O", 0.8059, 0.1254, 0.6592], ["Al", 0.6738, 0.6722, 0.9446], ["Pr", 0.8004, 0.6398, 0.8644], ["Al", 0.782, 0.27, 0.7609], ["O", 0.1926, 0.7176, 0.9077], ["O", 0.9125, 0.1072, 0.8184], ["O", 0.286, 0.4025, 0.8308], ["Al", 0.4748, 0.7589, 0.7852], ["O", 0.3883, 0.0234, 0.9106], ["Pr", 0.1608, 0.2948, 0.9062], ["Al", 0.347, 0.5312, 0.9497], ["O", 0.5746, 0.5241, 0.757], ["Al", 0.9228, 0.6976, 0.7944], ["O", 0.0955, 0.1443, 0.7577], ["O", 0.0084, 0.0187, 0.961], ["Al", 0.5047, 0.689, 0.8991], ["O", 0.5331, 0.6586, 0.8059], ["O", 0.8306, 0.1354, 0.7613], ["O", 0.5039, 0.9747, 0.6582], ["Al", 0.8569, 0.9994, 0.9457], ["O", 0.8418, 0.6876, 0.7593], ["O", 0.2019, 0.8772, 0.6633], ["Al", 0.8334, 0.0033, 0.6849], ["O", 0.8523, 0.6254, 0.6599], ["O", 0.7126, 0.0259, 0.8591], ["O", 0.9609, 0.981, 0.6622], ["Al", 0.3616, 0.9649, 0.6826], ["Al", 0.4972, 0.3254, 0.6739], ["O", 0.7615, 0.3535, 0.9573], ["O", 0.9814, 0.1681, 0.7031], ["Al", 0.1921, 0.7092, 0.9451], ["Al", 0.8615, 0.0127, 0.853], ["O", 0.8714, 0.5407, 0.7115], ["Al", 0.3483, 0.2879, 0.8367], ["O", 0.6552, 0.9781, 0.7024], ["O", 0.1422, 0.4614, 0.8709], ["O", 0.6023, 0.9102, 0.8069], ["Al", 0.5222, 0.9207, 0.7368], ["O", 0.6522, 0.3342, 0.6576], ["O", 0.2858, 0.6518, 0.8184], ["O", 0.7963, 0.2843, 0.6977], ["O", 0.0267, 0.5777, 0.9601], ["O", 0.4658, 0.6773, 0.8609], ["Al", 0.8653, 0.5265, 0.9418], ["Al", 0.5376, 0.2287, 0.7308], ["Al", 0.7797, 0.0159, 0.7928], ["Pr", 0.9898, 0.8029, 0.6981], ["O", 0.4948, 0.1384, 0.6947], ["O", 0.821, 0.5428, 0.8159], ["O", 0.9588, 0.334, 0.9123], ["O", 0.2047, 0.367, 0.9581], ["Al", 0.596, 0.6366, 0.6842], ["Al", 0.0193, 0.5324, 0.7282], ["O", 0.876, 0.5218, 0.9037], ["Al", 0.2725, 0.5054, 0.689], ["O", 0.3788, 0.8245, 0.7667]]}, "structure_after_r2scan": {"lattice_angstrom": [[9.567, 5.524, 0.0], [-9.567, 5.524, 0.0], [0.0, 0.0, 45.251]], "sites_fractional": [["Ga", 0.9926, 0.4908, 0.6187], ["Ga", 0.1664, 0.8349, 0.623], ["Ga", 0.9882, 0.9916, 0.6219], ["Ga", 0.1594, 0.3276, 0.6208], ["Ga", 0.3249, 0.6594, 0.6198], ["Ga", 0.3232, 0.1653, 0.6201], ["Ga", 0.4983, 0.4971, 0.6185], ["Ga", 0.6596, 0.8243, 0.6202], ["Ga", 0.4964, 0.994, 0.6171], ["Ga", 0.6619, 0.3307, 0.6164], ["Ga", 0.8336, 0.6584, 0.6208], ["Ga", 0.8279, 0.1591, 0.6185], ["N", 0.1598, 0.6643, 0.607], ["N", 0.3306, 0.0006, 0.6064], ["N", 0.1553, 0.1595, 0.6065], ["N", 0.3281, 0.4935, 0.6062], ["N", 0.4942, 0.8249, 0.6053], ["N", 0.4925, 0.3282, 0.6048], ["N", 0.6674, 0.663, 0.6061], ["N", 0.8241, 0.9906, 0.6055], ["N", 0.663, 0.1628, 0.605], ["N", 0.8296, 0.4944, 0.6038], ["N", 0.9986, 0.8305, 0.6074], ["N", 0.9956, 0.3255, 0.6048], ["Ga", 0.1657, 0.6672, 0.5633], ["Ga", 0.3322, 0.0001, 0.5629], ["Ga", 0.1646, 0.1656, 0.5632], ["Ga", 0.3323, 0.4989, 0.5629], ["Ga", 0.4998, 0.8317, 0.5624], ["Ga", 0.4985, 0.3325, 0.5621], ["Ga", 0.6677, 0.6667, 0.5629], ["Ga", 0.8326, 0.9984, 0.5627], ["Ga", 0.6668, 0.1664, 0.562], ["Ga", 0.8335, 0.5003, 0.5618], ["Ga", 0.0003, 0.8333, 0.5638], ["Ga", 0.9999, 0.3324, 0.5623], ["N", 0.0, 0.5, 0.5485], ["N", 0.1667, 0.8333, 0.5485], ["N", 0.0, 0.0, 0.5485], ["N", 0.1667, 0.3333, 0.5485], ["N", 0.3333, 0.6667, 0.5485], ["N", 0.3333, 0.1667, 0.5485], ["N", 0.5, 0.5, 0.5485], ["N", 0.6667, 0.8333, 0.5485], ["N", 0.5, 0.0, 0.5485], ["N", 0.6667, 0.3333, 0.5485], ["N", 0.8333, 0.6667, 0.5485], ["N", 0.8333, 0.1667, 0.5485], ["Ga", 0.0, 0.5, 0.5052], ["Ga", 0.1667, 0.8333, 0.5052], ["Ga", 0.0, 0.0, 0.5052], ["Ga", 0.1667, 0.3333, 0.5052], ["Ga", 0.3333, 0.6667, 0.5052], ["Ga", 0.3333, 0.1667, 0.5052], ["Ga", 0.5, 0.5, 0.5052], ["Ga", 0.6667, 0.8333, 0.5052], ["Ga", 0.5, 0.0, 0.5052], ["Ga", 0.6667, 0.3333, 0.5052], ["Ga", 0.8333, 0.6667, 0.5052], ["Ga", 0.8333, 0.1667, 0.5052], ["N", 0.1667, 0.6667, 0.4911], ["N", 0.3333, 1.0, 0.4911], ["N", 0.1667, 0.1667, 0.4911], ["N", 0.3333, 0.5, 0.4911], ["N", 0.5, 0.8333, 0.4911], ["N", 0.5, 0.3333, 0.4911], ["N", 0.6667, 0.6667, 0.4911], ["N", 0.8333, 1.0, 0.4911], ["N", 0.6667, 0.1667, 0.4911], ["N", 0.8333, 0.5, 0.4911], ["N", 0.0, 0.8333, 0.4911], ["N", 1.0, 0.3333, 0.4911], ["Ga", 0.1667, 0.6667, 0.4479], ["Ga", 0.3333, 1.0, 0.4479], ["Ga", 0.1667, 0.1667, 0.4479], ["Ga", 0.3333, 0.5, 0.4479], ["Ga", 0.5, 0.8333, 0.4479], ["Ga", 0.5, 0.3333, 0.4479], ["Ga", 0.6667, 0.6667, 0.4479], ["Ga", 0.8333, 1.0, 0.4479], ["Ga", 0.6667, 0.1667, 0.4479], ["Ga", 0.8333, 0.5, 0.4479], ["Ga", 0.0, 0.8333, 0.4479], ["Ga", 1.0, 0.3333, 0.4479], ["N", 0.0, 0.5, 0.4337], ["N", 0.1667, 0.8333, 0.4337], ["N", 0.0, 0.0, 0.4337], ["N", 0.1667, 0.3333, 0.4337], ["N", 0.3333, 0.6667, 0.4337], ["N", 0.3333, 0.1667, 0.4337], ["N", 0.5, 0.5, 0.4337], ["N", 0.6667, 0.8333, 0.4337], ["N", 0.5, 0.0, 0.4337], ["N", 0.6667, 0.3333, 0.4337], ["N", 0.8333, 0.6667, 0.4337], ["N", 0.8333, 0.1667, 0.4337], ["Ga", 0.0, 0.5, 0.3905], ["Ga", 0.1667, 0.8333, 0.3905], ["Ga", 0.0, 0.0, 0.3905], ["Ga", 0.1667, 0.3333, 0.3905], ["Ga", 0.3333, 0.6667, 0.3905], ["Ga", 0.3333, 0.1667, 0.3905], ["Ga", 0.5, 0.5, 0.3905], ["Ga", 0.6667, 0.8333, 0.3905], ["Ga", 0.5, 0.0, 0.3905], ["Ga", 0.6667, 0.3333, 0.3905], ["Ga", 0.8333, 0.6667, 0.3905], ["Ga", 0.8333, 0.1667, 0.3905], ["N", 0.1667, 0.6667, 0.3763], ["N", 0.3333, 1.0, 0.3763], ["N", 0.1667, 0.1667, 0.3763], ["N", 0.3333, 0.5, 0.3763], ["N", 0.5, 0.8333, 0.3763], ["N", 0.5, 0.3333, 0.3763], ["N", 0.6667, 0.6667, 0.3763], ["N", 0.8333, 1.0, 0.3763], ["N", 0.6667, 0.1667, 0.3763], ["N", 0.8333, 0.5, 0.3763], ["N", 0.0, 0.8333, 0.3763], ["N", 1.0, 0.3333, 0.3763], ["H", 0.3333, 1.0, 0.3538], ["H", 0.1667, 0.1667, 0.3538], ["H", 0.3333, 0.5, 0.3538], ["H", 0.5, 0.8333, 0.3538], ["H", 0.6667, 0.6667, 0.3538], ["H", 0.6667, 0.1667, 0.3538], ["H", 0.8333, 0.5, 0.3538], ["H", 0.0, 0.8333, 0.3538], ["H", 1.0, 0.3333, 0.3538], ["Ga", 0.007, 0.5119, 0.9998], ["Ga", 0.1743, 0.8466, 0.0006], ["Ga", 0.0061, 0.0061, 0.0009], ["Ga", 0.1696, 0.3339, 0.9982], ["Ga", 0.3354, 0.6739, 0.0027], ["Ga", 0.3411, 0.1738, 0.9999], ["Ga", 0.5047, 0.5068, 0.0021], ["Ga", 0.6729, 0.8383, 0.0009], ["Ga", 0.503, 0.0046, 0.9989], ["Ga", 0.6778, 0.3358, 0.9974], ["Ga", 0.8352, 0.6688, 0.0003], ["Ga", 0.8346, 0.1679, 0.0002], ["N", 0.1706, 0.6766, 0.0151], ["N", 0.3399, 0.0068, 0.0153], ["N", 0.1731, 0.1734, 0.0147], ["N", 0.3345, 0.5033, 0.0145], ["N", 0.5058, 0.8377, 0.014], ["N", 0.5127, 0.3423, 0.0129], ["N", 0.6727, 0.6724, 0.0151], ["N", 0.8368, 0.0049, 0.0153], ["N", 0.6708, 0.1711, 0.0139], ["N", 0.8375, 0.5039, 0.014], ["N", 0.0021, 0.835, 0.0137], ["N", 0.0035, 0.3398, 0.012], ["Ga", 0.1667, 0.6681, 0.0578], ["Ga", 0.3344, 0.0009, 0.0575], ["Ga", 0.1679, 0.168, 0.0572], ["Ga", 0.3327, 0.4996, 0.0574], ["Ga", 0.5014, 0.8348, 0.0572], ["Ga", 0.5023, 0.3341, 0.0566], ["Ga", 0.6678, 0.6678, 0.0578], ["Ga", 0.8338, 0.0008, 0.0577], ["Ga", 0.6669, 0.1674, 0.0569], ["Ga", 0.8332, 0.4999, 0.057], ["Ga", 0.0003, 0.8333, 0.0571], ["Ga", 0.0008, 0.3342, 0.0563], ["N", 0.0, 0.5, 0.0715], ["N", 0.1667, 0.8333, 0.0715], ["N", 0.0, 0.0, 0.0715], ["N", 0.1667, 0.3333, 0.0715], ["N", 0.3333, 0.6667, 0.0715], ["N", 0.3333, 0.1667, 0.0715], ["N", 0.5, 0.5, 0.0715], ["N", 0.6667, 0.8333, 0.0715], ["N", 0.5, 0.0, 0.0715], ["N", 0.6667, 0.3333, 0.0715], ["N", 0.8333, 0.6667, 0.0715], ["N", 0.8333, 0.1667, 0.0715], ["Ga", 0.0, 0.5, 0.1148], ["Ga", 0.1667, 0.8333, 0.1148], ["Ga", 0.0, 0.0, 0.1148], ["Ga", 0.1667, 0.3333, 0.1148], ["Ga", 0.3333, 0.6667, 0.1148], ["Ga", 0.3333, 0.1667, 0.1148], ["Ga", 0.5, 0.5, 0.1148], ["Ga", 0.6667, 0.8333, 0.1148], ["Ga", 0.5, 0.0, 0.1148], ["Ga", 0.6667, 0.3333, 0.1148], ["Ga", 0.8333, 0.6667, 0.1148], ["Ga", 0.8333, 0.1667, 0.1148], ["N", 0.1667, 0.6667, 0.1289], ["N", 0.3333, 1.0, 0.1289], ["N", 0.1667, 0.1667, 0.1289], ["N", 0.3333, 0.5, 0.1289], ["N", 0.5, 0.8333, 0.1289], ["N", 0.5, 0.3333, 0.1289], ["N", 0.6667, 0.6667, 0.1289], ["N", 0.8333, 1.0, 0.1289], ["N", 0.6667, 0.1667, 0.1289], ["N", 0.8333, 0.5, 0.1289], ["N", 0.0, 0.8333, 0.1289], ["N", 1.0, 0.3333, 0.1289], ["Ga", 0.1667, 0.6667, 0.1722], ["Ga", 0.3333, 1.0, 0.1722], ["Ga", 0.1667, 0.1667, 0.1722], ["Ga", 0.3333, 0.5, 0.1722], ["Ga", 0.5, 0.8333, 0.1722], ["Ga", 0.5, 0.3333, 0.1722], ["Ga", 0.6667, 0.6667, 0.1722], ["Ga", 0.8333, 1.0, 0.1722], ["Ga", 0.6667, 0.1667, 0.1722], ["Ga", 0.8333, 0.5, 0.1722], ["Ga", 0.0, 0.8333, 0.1722], ["Ga", 1.0, 0.3333, 0.1722], ["N", 0.0, 0.5, 0.1863], ["N", 0.1667, 0.8333, 0.1863], ["N", 0.0, 0.0, 0.1863], ["N", 0.1667, 0.3333, 0.1863], ["N", 0.3333, 0.6667, 0.1863], ["N", 0.3333, 0.1667, 0.1863], ["N", 0.5, 0.5, 0.1863], ["N", 0.6667, 0.8333, 0.1863], ["N", 0.5, 0.0, 0.1863], ["N", 0.6667, 0.3333, 0.1863], ["N", 0.8333, 0.6667, 0.1863], ["N", 0.8333, 0.1667, 0.1863], ["Ga", 0.0, 0.5, 0.2296], ["Ga", 0.1667, 0.8333, 0.2296], ["Ga", 0.0, 0.0, 0.2296], ["Ga", 0.1667, 0.3333, 0.2296], ["Ga", 0.3333, 0.6667, 0.2296], ["Ga", 0.3333, 0.1667, 0.2296], ["Ga", 0.5, 0.5, 0.2296], ["Ga", 0.6667, 0.8333, 0.2296], ["Ga", 0.5, 0.0, 0.2296], ["Ga", 0.6667, 0.3333, 0.2296], ["Ga", 0.8333, 0.6667, 0.2296], ["Ga", 0.8333, 0.1667, 0.2296], ["N", 0.1667, 0.6667, 0.2437], ["N", 0.3333, 1.0, 0.2437], ["N", 0.1667, 0.1667, 0.2437], ["N", 0.3333, 0.5, 0.2437], ["N", 0.5, 0.8333, 0.2437], ["N", 0.5, 0.3333, 0.2437], ["N", 0.6667, 0.6667, 0.2437], ["N", 0.8333, 1.0, 0.2437], ["N", 0.6667, 0.1667, 0.2437], ["N", 0.8333, 0.5, 0.2437], ["N", 0.0, 0.8333, 0.2437], ["N", 1.0, 0.3333, 0.2437], ["H", 0.3333, 1.0, 0.2663], ["H", 0.1667, 0.1667, 0.2663], ["H", 0.3333, 0.5, 0.2663], ["H", 0.5, 0.8333, 0.2663], ["H", 0.6667, 0.6667, 0.2663], ["H", 0.6667, 0.1667, 0.2663], ["H", 0.8333, 0.5, 0.2663], ["H", 0.0, 0.8333, 0.2663], ["H", 1.0, 0.3333, 0.2663], ["O", 0.4466, 0.6358, 0.7013], ["Al", 0.512, 0.9855, 0.9229], ["Al", 0.8212, 0.3886, 0.8217], ["O", 0.3256, 0.6555, 0.6602], ["O", 0.8911, 0.0205, 0.9087], ["O", 0.5073, 0.1257, 0.853], ["O", 0.386, 0.2289, 0.7495], ["O", 0.7115, 0.8366, 0.96], ["O", 0.5427, 0.3867, 0.71], ["O", 0.6431, 0.6641, 0.9062], ["O", 0.8518, 0.9179, 0.7172], ["O", 0.5099, 0.8361, 0.9124], ["O", 0.2328, 0.9692, 0.7658], ["O", 0.1118, 0.7179, 0.7304], ["O", 0.7911, 0.6275, 0.9585], ["O", 0.577, 0.804, 0.75], ["Al", 0.0999, 0.616, 0.8209], ["O", 0.9691, 0.8266, 0.8216], ["O", 0.6592, 0.1433, 0.9081], ["Al", 0.8157, 0.4542, 0.6764], ["Al", 0.0118, 0.9714, 0.898], ["O", 0.5195, 0.4925, 0.6593], ["O", 0.4846, 0.3623, 0.8127], ["Al", 0.1624, 0.1967, 0.6886], ["O", 0.3511, 0.5251, 0.9112], ["Al", 0.1185, 0.777, 0.8809], ["Al", 0.6556, 0.1246, 0.6823], ["O", 0.321, 0.2085, 0.6604], ["O", 0.9951, 0.4375, 0.8149], ["O", 0.7137, 0.2479, 0.7988], ["O", 0.285, 0.3615, 0.7069], ["Al", 0.4782, 0.7998, 0.6811], ["O", 0.6849, 0.3587, 0.7491], ["Al", 0.2081, 0.0917, 0.7476], ["O", 0.8287, 0.9191, 0.7712], ["O", 0.2406, 0.1238, 0.8173], ["Al", 0.3609, 0.0927, 0.8762], ["Al", 0.2025, 0.8013, 0.7625], ["O", 0.0243, 0.0431, 0.8615], ["O", 0.6353, 0.7965, 0.6624], ["Al", 0.4737, 0.4903, 0.7912], ["O", 0.9557, 0.4099, 0.7559], ["O", 0.1998, 0.8663, 0.9591], ["O", 0.7107, 0.6644, 0.7118], ["Al", 0.2706, 0.035, 0.9386], ["O", 0.1719, 0.0735, 0.9138], ["Al", 0.5874, 0.7938, 0.8362], ["O", 0.9456, 0.4329, 0.657], ["Al", 0.2806, 0.546, 0.8484], ["O", 0.3194, 0.4307, 0.7689], ["Pr", 0.091, 0.318, 0.7909], ["O", 0.3021, 0.6582, 0.9616], ["Al", 0.1053, 0.9793, 0.8357], ["O", 0.3548, 0.1771, 0.9611], ["O", 0.3892, 0.8587, 0.7064], ["O", 0.0337, 0.6315, 0.8563], ["O", 0.1023, 0.4736, 0.7036], ["Al", 0.9678, 0.3145, 0.6838], ["O", 0.7479, 0.8217, 0.8485], ["Al", 0.404, 0.3987, 0.7377], ["O", 0.1386, 0.3286, 0.6622], ["O", 0.3472, 0.2452, 0.8725], ["Al", 0.967, 0.4547, 0.8829], ["O", 0.9781, 0.8026, 0.8924], ["Al", 0.6706, 0.157, 0.8684], ["Al", 0.7938, 0.2417, 0.9335], ["O", 0.5148, 0.0101, 0.9601], ["O", 0.8249, 0.1374, 0.959], ["O", 0.5046, 0.5585, 0.9623], ["Al", 0.9214, 0.0638, 0.7428], ["Pr", 0.4622, 0.1352, 0.7992], ["O", 0.5595, 0.0954, 0.7489], ["Al", 0.7149, 0.5271, 0.7364], ["O", 0.8052, 0.3353, 0.8594], ["O", 0.213, 0.9365, 0.8597], ["O", 0.1665, 0.0566, 0.7091], ["O", 0.0783, 0.7016, 0.7902], ["Al", 0.7333, 0.7803, 0.7456], ["O", 0.8034, 0.1267, 0.6591], ["Al", 0.6672, 0.6715, 0.9441], ["Pr", 0.7953, 0.6421, 0.8642], ["Al", 0.7778, 0.2731, 0.761], ["O", 0.1809, 0.7138, 0.9076], ["O", 0.9059, 0.107, 0.8177], ["O", 0.2692, 0.3975, 0.831], ["Al", 0.4714, 0.7597, 0.7838], ["O", 0.3785, 0.0223, 0.9102], ["Pr", 0.1482, 0.2953, 0.9056], ["Al", 0.3401, 0.5281, 0.9491], ["O", 0.567, 0.5231, 0.7567], ["Al", 0.9127, 0.6971, 0.7946], ["O", 0.089, 0.1442, 0.7578], ["O", 0.9996, 0.0128, 0.9617], ["Al", 0.4954, 0.6868, 0.8985], ["O", 0.5223, 0.6568, 0.8055], ["O", 0.8254, 0.1375, 0.761], ["O", 0.4999, 0.9756, 0.6581], ["Al", 0.8511, 0.9991, 0.9461], ["O", 0.8345, 0.6875, 0.7592], ["O", 0.1964, 0.8775, 0.6634], ["Al", 0.8308, 0.005, 0.6847], ["O", 0.8503, 0.6273, 0.66], ["O", 0.7042, 0.0256, 0.8587], ["O", 0.9591, 0.9831, 0.6622], ["Al", 0.3569, 0.9658, 0.6824], ["Al", 0.4929, 0.3245, 0.674], ["O", 0.7548, 0.3521, 0.9573], ["O", 0.9769, 0.1694, 0.7032], ["Al", 0.1847, 0.7073, 0.9448], ["Al", 0.8512, 0.0105, 0.8519], ["O", 0.8665, 0.5418, 0.7114], ["Al", 0.3354, 0.2858, 0.8363], ["O", 0.6517, 0.9794, 0.7022], ["O", 0.1307, 0.4595, 0.8715], ["O", 0.5959, 0.9091, 0.8061], ["Al", 0.5163, 0.9217, 0.7364], ["O", 0.6488, 0.3358, 0.6575], ["O", 0.2719, 0.65, 0.8193], ["O", 0.793, 0.2857, 0.6974], ["O", 0.0194, 0.5775, 0.9603], ["O", 0.4544, 0.6743, 0.8606], ["Al", 0.8577, 0.5252, 0.9417], ["Al", 0.5319, 0.2291, 0.7307], ["Al", 0.773, 0.0163, 0.7922], ["Pr", 0.983, 0.8005, 0.6986], ["O", 0.4908, 0.1394, 0.6946], ["O", 0.8098, 0.5431, 0.8164], ["O", 0.948, 0.3328, 0.9126], ["O", 0.1981, 0.3639, 0.9578], ["Al", 0.5906, 0.6359, 0.6841], ["Al", 0.0145, 0.5341, 0.7281], ["O", 0.8651, 0.5212, 0.9036], ["Al", 0.2676, 0.5051, 0.6889], ["O", 0.3711, 0.8218, 0.7661]]}, "definitions": "The barrier for holes is the channel's valence edge less the insulator's, and that for electrons is the insulator's conduction edge less the channel's. By our own rule, the glass's valence edge passes over one filled level for every 20 anions, which in oxides usually puts it 0.2 to 0.7 eV under the highest, and with nitrogen can put it further. Its conduction edge passes over up to as many empty levels that are spread over fewer than ten atoms.", "run_times": ["r²SCAN and HSE06 on the channel's crystal in our DFT code (4 atoms): 11 s on 16 vCPUs (Intel Xeon).", "melt, quench and vibrations of the glass with PET-MAD, 6 runs (120 atoms): 2,309 to 3,077 s each on 4 vCPUs (AMD EPYC).", "r²SCAN relaxation of the glass in our DFT code, 6 runs (120 atoms): 86 to 641 s each on 16 vCPUs (AMD EPYC, Intel Xeon).", "levels of the glass in our DFT code, once with HSE06 and twice with dielectric-dependent PBE0, 6 runs (120 atoms): 146 to 392 s each on 16 vCPUs (AMD EPYC, Intel Xeon).", "melt and quench of the insulator on the channel with PET-MAD, 10 runs (302 atoms): 837 to 2,326 s each on 16 vCPUs (AMD EPYC, Intel Xeon).", "r²SCAN relaxation of the stack in our DFT code, 10 runs (392 atoms): 402 to 1,560 s each on 16 vCPUs (AMD EPYC, Intel Xeon)."]}